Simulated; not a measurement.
{"formula": "Cu2Ga3Al", "space_group": "P-4m2", "property": "relaxed structure and formation energy", "method": {"name": "r²SCAN", "program": "dft", "known_error": "On alloys and other crystals with few anions or none in our tests, it missed measured formation enthalpies by 0.05 eV per atom and volumes by 1.5% on average. Its competing phases and elements may have used any of our builds. Put on one zero, their energies agreed within 0.13 meV per atom in nine of ten, but about one magnetic run in fifty ended in another state."}, "notes": ["A learned potential took the relaxation's first steps, and DFT finished it. No distortion of lower symmetry was looked for, except any that an order of spins or orbitals brings, so the crystal may be unstable against one.", "The hull is built from a list of measured and predicted phases of these elements, in the same method. Most of those were relaxed by a learned potential and then loosely by DFT, which in a few left the potential's cell as it was.", "In our tests the cohesive energies of 22 transition metals missed by 0.4 eV per atom on average, and a compound carries its elements' errors in proportion.", "The states at the Fermi level are averaged over about 0.1 eV.", "A label such as Ga1 counts that element's sites, in the structure's order.", "The formation energy is relative to fcc Cu, α-Ga and fcc Al.", "Our list of phases has no other structure of this formula, so none was compared."], "structure": {"cell": {"a": 4.058, "c": 5.723}, "sites": [["Cu", "2g", 0, 0.5, 0.2514], ["Ga", "1a", 0, 0, 0], ["Ga", "1b", 0.5, 0.5, 0], ["Ga", "1c", 0.5, 0.5, 0.5], ["Al", "1d", 0, 0, 0.5]], "relaxed_in": "r²SCAN", "before_relaxation": {"source": "a calculated one from the Open Quantum Materials Database", "space_group": "P-4m2", "cell": {"a": 4.107, "c": 5.813}, "sites": [["Cu", "2g", 0, 0.5, 0.2504], ["Ga", "1a", 0, 0, 0], ["Ga", "1b", 0.5, 0.5, 0], ["Ga", "1c", 0.5, 0.5, 0.5], ["Al", "1d", 0, 0, 0.5]]}}, "values": {"formation_energy_eV_per_atom": -0.129, "energy_above_hull_meV_per_atom": 5, "cohesive_energy_eV_per_atom": 3.45, "band_gap_eV": 0.0, "states_at_fermi_level_per_eV_per_atom": 0.29, "unenhanced_sommerfeld_coefficient_mJ_per_K2_per_mol_of_atoms": 0.68, "density_g_per_cm3": 6.4, "volume_Å3_per_atom": 15.71, "magnetic_order": "none", "dimensions_of_bonding": 3, "is_polar": false, "nearest_neighbours_Å": {"Cu–Al": 2.48, "Cu–Ga": 2.48}, "neighbours": {"Cu": "6 Ga (2 at 2.48 and 4 at 2.49 Å) and 2 Al at 2.48 Å", "Ga1": "4 Cu at 2.49 Å, 2 Al at 2.86 Å and 4 Ga at 2.87 Å", "Ga2": "4 Cu at 2.49 Å and 6 Ga (2 at 2.86 and 4 at 2.87 Å)", "Ga3": "4 Cu at 2.48 Å, 2 Ga at 2.86 Å and 4 Al at 2.87 Å", "Al": "4 Cu at 2.48 Å and 6 Ga (2 at 2.86 and 4 at 2.87 Å)"}, "lowest_mixture_of_other_formulas": [{"formula": "CuGa2", "space_group": "Fm-3m", "share_of_atoms": 0.5, "formation_energy_eV_per_atom": -0.099, "structure_is_by_analogy": true}, {"formula": "CuGaAl", "space_group": "F-43m", "share_of_atoms": 0.5, "formation_energy_eV_per_atom": -0.168, "structure_is_from": "Alexandria"}], "energy_above_that_mixture_meV_per_atom": 5}, "notes_on_the_results": {"notes": ["The CuGa₂ in the mixture lies 21 meV per atom below a measured form, which is in space group P4/mmm (COD 1524302).", "The relaxed crystal is itself among the listed phases, one from OQMD.", "No lower state came from starting with parallel spins."]}, "run_times": {"relaxation_and_ground_state": ["The learned potential PET-MAD, first guess at the structure, which DFT may not use (6 atoms): 14 s on 4 vCPUs (AMD EPYC).", "r²SCAN single point, 5 runs (6 atoms): from 6 s (360 k-points, light settings) to 12 s (864 k-points) on 4 vCPUs (AMD EPYC), summing to 48 s.", "r²SCAN relaxation (6 atoms, 392 k-points, 4 steps): 14 s on 4 vCPUs (AMD EPYC).", "r²SCAN relaxation (6 atoms, 864 k-points, 5 steps): 9 s on 16 vCPUs (AMD EPYC).", "r²SCAN single point with band energies (6 atoms, 490 k-points, bands at 205 k-points): 18 s on 4 vCPUs (AMD EPYC).", "Together these used 8.7 vCPU-minutes."]}}